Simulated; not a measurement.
{"formula": "SrLaMnFeO6", "space_group": "Cm", "property": "magnetic ground state among collinear orders", "method": {"name": "r²SCAN+U (U = 1.7 eV on Mn and 2.5 eV on Fe)", "program": "dft", "known_error": "On oxides and halides with a U in our tests, it told rightly whether a magnet has a net moment or is an antiferromagnet in 158 of 184, missed measured ordered moments by 0.3 μB on average, and gave an order to 10 of 11 that really have none. Its competing phases and elements may have used one too. Put on one zero, their energies agreed within 0.13 meV per atom in nine of ten, but about one magnetic run in fifty ended in another state."}, "notes": ["The moments are spins alone, and a site's is that within a sphere whose radius is about 0.4 of its atom's shortest bond.", "A label such as O3 counts that element's sites, in the structure's order.", "In our tests on oxides, the gap in r²SCAN with a U missed measured ones by 0.5 eV on average, and was about as often too wide as too narrow."], "caution": "Some of these results are doubtful; see the notes after them.", "structure": {"cell": {"a": 9.467, "b": 5.462, "c": 5.504, "beta": 125.46}, "sites": [["Sr", "2a", 0, 0, 0], ["La", "2a", 0.4995, 0, 0.4949], ["Mn", "2a", 0.75, 0, 0.2492], ["Fe", "2a", 0.2496, 0, 0.7485], ["O", "2a", 0.5048, 0, 0.9472], ["O", "2a", 0.9948, 0, 0.5382], ["O", "4b", 0.2233, 0.2583, 0.4708], ["O", "4b", 0.2763, 0.2508, 0.0348]], "relaxed_in": "r²SCAN+U (U = 1.7 eV on Mn and 2.5 eV on Fe)", "starting_structure": "a calculated one from the Materials Project"}, "values": {"magnetic_order": "ferromagnetic", "kind_of_order_is_decided_in_this_method": true, "net_moment_μB_per_formula_unit": 8.0, "magnetisation_T": 0.8, "site_moments_μB": {"Mn": 2.78, "Fe": 3.91, "O3": 0.09, "O4": 0.09, "O2": 0.09, "O1": 0.09}, "list_of_orders": [{"order": "parallel spins", "energy_meV_per_magnetic_atom": 0}, {"order": "spins opposed in none of the Fe–Mn pairs at 3.86 Å, half at 3.88 Å and 3/5 of the Mn–Mn pairs at 5.47 Å", "energy_meV_per_magnetic_atom": 20}, {"order": "spins opposed in half of the Fe–Mn pairs at 3.86 Å, half at 3.88 Å and 3/5 of the Mn–Mn pairs at 5.47 Å", "energy_meV_per_magnetic_atom": 27}, {"order": "Fe opposed to Mn (spins opposed in all of the Fe–Mn pairs at 3.86 Å, all at 3.88 Å and none of the Mn–Mn pairs at 5.47 Å)", "energy_meV_per_magnetic_atom": 106}]}, "ground_state": {"method": "r²SCAN+U", "program": "dft", "energy_above_hull_meV_per_atom": 0}, "notes_on_the_results": {"notes": ["By their coarse meshes of k-points, the list's energies can be several meV off.", "The crystal's relaxation began in space group Pc with 20 atoms in the primitive cell, and ended within 0.03 Å of the higher symmetry of space group Cm.", "The pairs that O bridges at over 140° are Fe–O–Mn at 3.86 Å (162 to 166°) and 3.88 Å (168°).", "This is the lowest state found from 18 collinear starts. The list's distances and energies, per Mn or Fe atom, are from rougher runs with fewer k-points, on the structure relaxed from parallel spins. With the two compared states relaxed and with the full k-points, the best other state of short period lies 22 meV per Mn or Fe atom higher. An order that turns over less often, as with two layers up and two down, lies closer to parallel spins, at +16.5 meV per Mn or Fe atom with the full k-points, but isn't counted as the best other state. The list leaves out further states, from +27 up."]}}